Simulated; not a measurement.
{"material": "amorphous Si₂Y₂O₇ on GaN", "family": "amorphous insulators on GaN and silicon carbide", "design": {"channel": "GaN", "host": "Si", "guest": "Y", "share": 0.5, "nitrogen": 0}, "what": "one cell of amorphous Si₂Y₂O₇", "formula": "Y20O70Si20", "method": "Quenched from the melt with the learned potential PET-MAD, which also gave the vibrations, and relaxed with its cell in r²SCAN (our DFT code). The gap with vibrations is from one snapshot, so its difference from the gap at rest is noisy. A gap is at Γ. It passes over one filled level for every 20 anions, and up to as many empty ones that are spread over fewer than ten atoms. The optical permittivity is from r²SCAN in VASP.", "check_against_measurements": {"summary": "Barriers for holes were compared with 18 photoemission values from three groups, mostly of simple oxides on GaN. A change of insulator within one group's values was 0.63 eV off, against 1.03 eV for predicting no change, but among the metal oxides alone it was hardly better than predicting no change. Barriers for electrons failed the same check (1.6 eV off, no better than no change), and oxynitrides, the interface's own dipole and the other properties are unchecked.", "properties": {"barrier for holes": {"bar": "missed, with an error in a change of 0.63 eV, where 0.5 was allowed and predicting no change gives 1.03", "least_change_taken_as_resolved": "0.65 eV"}}, "failed": {"barrier for electrons": "an error in a change of 1.63 eV, against a bar of 0.50 and 1.60 for predicting no change"}}, "known_limit": "Against 12 measured cases on GaN and SiC, ten of this method's conduction edges were within about 0.8 eV, as often high as low. MgO's was about 3 eV too low, and that of an oxide of Al and Ti 1.5 eV too high. So a change in the barrier for electrons between insulators was no better than predicting none.", "caveats": ["By our own rule, a cell is partly crystallised if its cations' strongest Bragg peak is over half a perfect crystal's. Glassy ones have 0.15 to 0.4 of it, and some lie between.", "The hybrid's gaps of these glasses can miss those of real films by about 2 eV either way. Silica's is 9.9 eV against a measured 8.9 (Afanas'ev and Stesmans, 2000), and MgO's barriers on GaN are 2.3 eV for holes and 0.1 for electrons, against a measured 1.2 and 2.8 (Supardan and colleagues, 2019)."], "quench_ps": 13.8, "partly_crystallised": false, "density_g_cm3": 3.679, "optical_permittivity_zz": 2.918, "gap_ev": {"r2scan": 5.022, "hse06": 6.106, "dielectric_dependent_pbe0": 7.747, "dielectric_dependent_pbe0_with_vibrations": 7.405}, "cations": {"Si": {"anions_around": 4.0, "median_bond_angstrom": 1.628}, "Y": {"anions_around": 6.4, "median_bond_angstrom": 2.303}}, "largest_force_left_ev_angstrom": 0.046, "structure_from_learned_potential": {"lattice_angstrom": [[11.641, 0.0, 0.0], [0.0, 11.641, 0.0], [0.0, 0.0, 11.641]], "sites_fractional": [["Y", 0.6011, 0.2966, 0.5007], ["O", 0.8774, 0.1366, 0.1923], ["O", 0.5028, 0.2643, 0.3336], ["Y", 0.7511, 0.7146, 0.7845], ["Si", 0.8671, 0.095, 0.0571], ["Y", 0.7466, 0.4939, 0.2969], ["O", 0.8932, 0.4196, 0.1301], ["Si", 0.9959, 0.5128, 0.1202], ["Si", 0.2168, 0.2668, 0.3042], ["O", 0.8887, 0.4359, 0.41], ["Si", 0.5332, 0.6119, 0.1696], ["O", 0.2094, 0.2244, 0.1653], ["O", 0.4806, 0.1831, 0.7241], ["Si", 0.096, 0.9488, 0.008], ["Si", 0.0679, 0.291, 0.681], ["Si", 0.4438, 0.0853, 0.6294], ["O", 0.7423, 0.0294, 0.0554], ["O", 0.9927, 0.3685, 0.5929], ["Si", 0.5175, 0.8882, 0.8003], ["O", 0.2445, 0.5047, 0.6609], ["O", 0.2604, 0.6245, 0.3168], ["O", 0.8934, 0.8521, 0.2392], ["O", 0.7778, 0.4472, 0.8415], ["Y", 0.196, 0.4796, 0.8578], ["O", 0.4479, 0.7689, 0.7753], ["O", 0.5274, 0.1118, 0.5198], ["Si", 0.9771, 0.4772, 0.5078], ["O", 0.197, 0.2899, 0.6161], ["O", 0.6035, 0.0969, 0.242], ["O", 0.8329, 0.6608, 0.3231], ["O", 0.2838, 0.1696, 0.3796], ["O", 0.0788, 0.9492, 0.5991], ["O", 0.495, 0.9629, 0.6791], ["O", 0.4741, 0.4901, 0.1961], ["Y", 0.7844, 0.7389, 0.1218], ["Y", 0.3864, 0.3425, 0.1075], ["O", 0.8152, 0.0281, 0.6417], ["O", 0.5629, 0.3559, 0.8488], ["O", 0.0409, 0.606, 0.7871], ["O", 0.0609, 0.7029, 0.3039], ["Si", 0.1305, 0.5801, 0.3242], ["O", 0.6706, 0.5912, 0.15], ["O", 0.1936, 0.8609, 0.4331], ["O", 0.3874, 0.1005, 0.1493], ["Y", 0.5901, 0.5871, 0.5772], ["Y", 0.15, 0.1123, 0.5094], ["O", 0.9502, 0.6429, 0.1091], ["O", 0.6555, 0.868, 0.7845], ["Y", 0.7611, 0.99, 0.2547], ["O", 0.0563, 0.4929, 0.9941], ["Si", 0.6036, 0.24, 0.2407], ["O", 0.4181, 0.628, 0.5376], ["O", 0.3469, 0.352, 0.7682], ["Si", 0.248, 0.0886, 0.1409], ["O", 0.2901, 0.3821, 0.2879], ["O", 0.9602, 0.8156, 0.457], ["Y", 0.6581, 0.9081, 0.5742], ["O", 0.0629, 0.3439, 0.8081], ["O", 0.489, 0.9574, 0.9139], ["O", 0.0932, 0.2682, 0.3651], ["O", 0.3451, 0.4651, 0.9754], ["O", 0.4191, 0.2169, 0.9455], ["O", 0.0889, 0.4962, 0.2216], ["Si", 0.3044, 0.3823, 0.6343], ["O", 0.7185, 0.3021, 0.289], ["O", 0.6411, 0.8444, 0.2117], ["O", 0.7589, 0.9966, 0.4382], ["O", 0.2662, 0.6506, 0.8437], ["O", 0.6975, 0.7301, 0.6], ["Si", 0.8319, 0.0882, 0.516], ["Y", 0.2269, 0.8217, 0.2509], ["Y", 0.5416, 0.0843, 0.037], ["Y", 0.9082, 0.2529, 0.3406], ["O", 0.5489, 0.8829, 0.4188], ["O", 0.8806, 0.1893, 0.9577], ["Si", 0.086, 0.8409, 0.5143], ["Y", 0.0241, 0.7172, 0.9438], ["O", 0.9224, 0.7802, 0.7158], ["Si", 0.9999, 0.6724, 0.6735], ["O", 0.4838, 0.6876, 0.0673], ["Si", 0.6527, 0.4412, 0.7844], ["O", 0.9707, 0.0007, 0.042], ["O", 0.6496, 0.4134, 0.6482], ["O", 0.0375, 0.1569, 0.679], ["Si", 0.5299, 0.8213, 0.296], ["Y", 0.4369, 0.6195, 0.9083], ["O", 0.4104, 0.8799, 0.2539], ["Si", 0.9317, 0.7564, 0.3327], ["O", 0.8392, 0.7483, 0.9445], ["O", 0.3144, 0.0681, 0.5929], ["O", 0.5691, 0.2704, 0.1104], ["O", 0.5998, 0.5748, 0.7907], ["O", 0.1955, 0.0471, 0.0173], ["O", 0.4041, 0.3763, 0.5404], ["O", 0.1268, 0.8304, 0.0766], ["Y", 0.2989, 0.691, 0.6613], ["O", 0.0733, 0.9019, 0.8774], ["O", 0.0958, 0.522, 0.4463], ["O", 0.9326, 0.5856, 0.5861], ["Y", 0.4362, 0.0627, 0.348], ["Y", 0.4047, 0.5048, 0.3795], ["Si", 0.4505, 0.2743, 0.8259], ["O", 0.7752, 0.2144, 0.4982], ["O", 0.5147, 0.6795, 0.2956], ["O", 0.112, 0.7277, 0.6016], ["Y", 0.9708, 0.9862, 0.7404], ["O", 0.9568, 0.1029, 0.4548], ["O", 0.2014, 0.0039, 0.2377], ["O", 0.6048, 0.4815, 0.4222], ["Y", 0.9134, 0.3652, 0.9339]]}, "structure_after_r2scan": {"lattice_angstrom": [[11.447, -0.031, 0.138], [-0.031, 11.734, 0.126], [0.138, 0.126, 11.628]], "sites_fractional": [["Y", 0.5966, 0.2972, 0.5026], ["O", 0.8865, 0.1314, 0.1944], ["O", 0.5049, 0.2634, 0.3317], ["Y", 0.7534, 0.6985, 0.7912], ["Si", 0.8709, 0.1015, 0.0576], ["Y", 0.749, 0.4944, 0.2868], ["O", 0.8835, 0.4345, 0.1335], ["Si", 0.9964, 0.5177, 0.1201], ["Si", 0.2195, 0.2646, 0.3031], ["O", 0.8862, 0.4345, 0.4077], ["Si", 0.5374, 0.6166, 0.1647], ["O", 0.2134, 0.2232, 0.1647], ["O", 0.4883, 0.1832, 0.7222], ["Si", 0.1041, 0.9532, 0.9997], ["Si", 0.058, 0.2895, 0.6844], ["Si", 0.444, 0.0848, 0.6336], ["O", 0.7486, 0.0282, 0.0582], ["O", 0.9825, 0.3652, 0.5943], ["Si", 0.5114, 0.8867, 0.8051], ["O", 0.2493, 0.5041, 0.6698], ["O", 0.264, 0.6217, 0.3113], ["O", 0.9012, 0.8533, 0.2383], ["O", 0.7663, 0.4756, 0.8384], ["Y", 0.1927, 0.4705, 0.86], ["O", 0.4261, 0.7775, 0.7817], ["O", 0.5216, 0.1116, 0.5172], ["Si", 0.9727, 0.4738, 0.5065], ["O", 0.1904, 0.2943, 0.6186], ["O", 0.6095, 0.0974, 0.2442], ["O", 0.8314, 0.6618, 0.3227], ["O", 0.2836, 0.1657, 0.3796], ["O", 0.0764, 0.9468, 0.5977], ["O", 0.5002, 0.9646, 0.683], ["O", 0.4834, 0.4914, 0.191], ["Y", 0.796, 0.7492, 0.1134], ["Y", 0.395, 0.3435, 0.1056], ["O", 0.8107, 0.0246, 0.6471], ["O", 0.5649, 0.3513, 0.8481], ["O", 0.0267, 0.5982, 0.7837], ["O", 0.0631, 0.7009, 0.3058], ["Si", 0.1316, 0.5782, 0.3236], ["O", 0.6771, 0.6027, 0.1395], ["O", 0.1968, 0.8589, 0.432], ["O", 0.392, 0.0978, 0.1521], ["Y", 0.5923, 0.588, 0.5677], ["Y", 0.1489, 0.1146, 0.5173], ["O", 0.9632, 0.6498, 0.1036], ["O", 0.6468, 0.8477, 0.7896], ["Y", 0.766, 0.9876, 0.2599], ["O", 0.0554, 0.4866, 0.9956], ["Si", 0.6094, 0.2391, 0.2394], ["O", 0.4158, 0.6283, 0.5358], ["O", 0.3442, 0.342, 0.7696], ["Si", 0.2507, 0.0886, 0.1395], ["O", 0.2953, 0.3789, 0.2843], ["O", 0.959, 0.8149, 0.4562], ["Y", 0.6629, 0.8963, 0.5803], ["O", 0.051, 0.3437, 0.8098], ["O", 0.4906, 0.9591, 0.9171], ["O", 0.0943, 0.2701, 0.3659], ["O", 0.3446, 0.4639, 0.9732], ["O", 0.4216, 0.2125, 0.9477], ["O", 0.0873, 0.4971, 0.2223], ["Si", 0.3028, 0.3807, 0.638], ["O", 0.7245, 0.3023, 0.2845], ["O", 0.6457, 0.8463, 0.2107], ["O", 0.7579, 0.997, 0.443], ["O", 0.2405, 0.6514, 0.8565], ["O", 0.7048, 0.7218, 0.606], ["Si", 0.8279, 0.0877, 0.5213], ["Y", 0.2292, 0.8233, 0.2493], ["Y", 0.5479, 0.0823, 0.0383], ["Y", 0.9085, 0.2514, 0.3429], ["O", 0.5585, 0.8662, 0.4255], ["O", 0.869, 0.209, 0.9705], ["Si", 0.0854, 0.8401, 0.5138], ["Y", 0.0474, 0.717, 0.9349], ["O", 0.9201, 0.7784, 0.7085], ["Si", 0.9938, 0.6676, 0.669], ["O", 0.4778, 0.6921, 0.0674], ["Si", 0.6415, 0.4492, 0.7812], ["O", 0.977, 0.015, 0.0187], ["O", 0.6477, 0.4188, 0.6462], ["O", 0.0311, 0.1551, 0.6848], ["Si", 0.5351, 0.8182, 0.2995], ["Y", 0.4211, 0.6277, 0.9126], ["O", 0.4152, 0.8812, 0.2623], ["Si", 0.9324, 0.7555, 0.3331], ["O", 0.852, 0.7531, 0.9366], ["O", 0.3095, 0.0717, 0.6097], ["O", 0.577, 0.2685, 0.1081], ["O", 0.5748, 0.5746, 0.7856], ["O", 0.2048, 0.0511, 0.0135], ["O", 0.4022, 0.3762, 0.5399], ["O", 0.1311, 0.8374, 0.0739], ["Y", 0.2968, 0.6893, 0.661], ["O", 0.0884, 0.9018, 0.8708], ["O", 0.0978, 0.5166, 0.4467], ["O", 0.9283, 0.5833, 0.5806], ["Y", 0.4386, 0.0629, 0.3481], ["Y", 0.4061, 0.5036, 0.3758], ["Si", 0.4521, 0.269, 0.8256], ["O", 0.7702, 0.2124, 0.5021], ["O", 0.5179, 0.6777, 0.2927], ["O", 0.1111, 0.7246, 0.5993], ["Y", 0.9672, 0.9777, 0.7441], ["O", 0.9564, 0.1044, 0.4604], ["O", 0.198, 0.0028, 0.2351], ["O", 0.6038, 0.4786, 0.4173], ["Y", 0.8991, 0.3809, 0.9343]]}, "run_times": ["r²SCAN and HSE06 on the channel's crystal in our DFT code (4 atoms): 11 s on 16 vCPUs (Intel Xeon).", "melt, quench and vibrations of the glass with PET-MAD, 6 runs (110 atoms): 1,613 to 2,934 s each on 4 vCPUs (AMD EPYC).", "r²SCAN relaxation of the glass in our DFT code, 6 runs (110 atoms): 93 to 789 s each on 16 vCPUs (AMD EPYC, Intel Xeon).", "levels of the glass in our DFT code, once with HSE06 and twice with dielectric-dependent PBE0, 6 runs (110 atoms): 239 to 396 s each on 16 vCPUs (AMD EPYC, Intel Xeon).", "melt and quench of the insulator on the channel with PET-MAD, 10 runs (287 atoms): 650 to 1,681 s each on 16 vCPUs (AMD EPYC, Intel Xeon).", "r²SCAN relaxation of the stack in our DFT code, 10 runs (377 atoms): 355 to 463 s each on 16 vCPUs (AMD EPYC)."]}